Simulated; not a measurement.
{"material": "AlN with B on 8.33% of the cation sites, with the dopants filling adjacent basal planes in turn, stress-free", "series": ["AlN with 4 B on cation sites, in a cell of 48 formula units, stress-free: the dopants' arrangement changes", "AlN with 4 X on cation sites, in a cell of 48 formula units, with the dopants filling adjacent basal planes in turn, stress-free: the element X changes", "AlN with n B on cation sites, in a cell of 48 formula units, with the dopants filling adjacent basal planes in turn, stress-free: the number n changes"], "method": "Plane-wave PAW DFT in our DFT code, with static nuclei, in a neutral periodic cell of 48 formula units, Al44B4N48. Structures were searched with the learned potential PET-MAD, which also proposed the steps, and relaxed on r²SCAN+rVV10's forces at the k-point (¼, ¼, ¼). Values in r²SCAN, PBEsol and LDA are each relaxed again in that functional, on its own lattice, and HSE06's are single points on the r²SCAN+rVV10 structures. Energies, gaps and charges are taken on four k-points that include Γ, after a search for lower electronic states, which also tries spin in the main method, and in the others if the gap is narrow. A gap is between the last filled and the first empty level there, a defect's included. The smooth cutoff is centred at 570 eV, or 510 eV in HSE06. The cell's size and c/a are free, and it keeps its hexagonal shape. Coordinations are Hoppe's effective ones, with their weighted bond lengths. The dopants' and vacancies' sites aren't searched again in the reversed state, so it can differ in energy. Uniform reversal is a climbing elastic band on which the columns of atoms along c are held in step. The atoms are otherwise free. A barrier is its top over the starting state. That top wasn't tested for a second unstable direction, so a lower way may lie beside it. The polarisation is half the charge that a reversal moves along c, by Berry phases. Those phases, and the images' and the reversed state's energies, are at (¼, ¼, ¼). The steepest slope is the field along c at which the band's own path would run downhill throughout. Nothing is relaxed in a field, so it only estimates the intrinsic coercive field. Real films switch by nuclei and moving walls, at lower fields. The free path holds no atoms, and its barrier depends on the cell's size. It was searched with PET-MAD, on which its way between the saddles rests. The other methods have only the saddle that is highest in the main one.", "known_errors": ["The checks against measurements give mean differences, for r²SCAN+rVV10 unless another method is named. Our marks were set beforehand. A value's is in brackets, and changes between compositions or stresses have to be within 50% of their size, with 80% going the right way.", "The polarisation, against the remanent one of AlScN, AlBN, AlYN, AlGdN, GaScN and ZnMgO films: 7% off on 15 values (mark 10%); the changes are 37% off; 6 of 6 go the right way. This met our marks.", "The steepest slope of a uniform reversal's energy against its polarisation, in stress-free cells, against alloy films' coercive fields: 4.0 times as large on 9 values (mark 50%). This missed our marks. In clamped AlScN it's 6 times. Films switch by nuclei and moving walls.", "That slope's relative changes, against those of coercive fields: the changes are 39% off; 12 of 14 go the right way. This met our marks.", "Barriers have no measured values. Other dopants weren't checked, nor the effects of vacancies.", "VASP's r²SCAN+rVV10 differs by 1% on 6 barriers (of 228 meV per formula unit on average).", "In undoped crystals, on 24 barriers (of 409 meV per formula unit on average), the differences from the RPA are 3% for r²SCAN+rVV10, 4% for r²SCAN, 8% for PBEsol, 4% for LDA and 2% for HSE06.", "The free path is searched twice, the second time harder, and the lower sound one is kept. ", "Our DFT code warns that the Berry phases' mesh is coarse, but 2×2×4 k-points changed 7 polarisations by 0.2% at most.", "Another quasi-random arrangement of the dopants changed 12 uniform barriers by 4% on average, and 19 meV per formula unit at most."], "starting_state": {"r²SCAN+rVV10": {"a_A": 3.071, "c_A": 4.903, "c_over_a": 1.596, "mean_u": 0.3803, "least_and_most_buckling_of_a_column_A": [0.53, 0.78], "volume_per_cation_site_A3": 20.03, "by_element": {"Al": {"coordination": 4.0, "bond_A": 1.883, "bader_charge_e": 2.5}, "B": {"coordination": 3.6, "bond_A": 1.622, "bader_charge_e": 2.2}, "N": {"coordination": 3.7, "bond_A": 1.844, "bader_charge_e": -2.48}}}, "gap_eV": {"r²SCAN+rVV10": 4.23, "HSE06": 4.97}}, "uniform_reversal": {"by the layered hexagonal structure": {"motion": "Each buckled layer flattens, and buckles the other way.", "barrier_meV_per_formula_unit": {"r²SCAN+rVV10": 289.1, "r²SCAN": 296.5, "PBEsol": 255.3, "LDA": 256.8, "HSE06": 287.1}, "polarisation_uC_per_cm2": {"r²SCAN+rVV10": 139.6, "r²SCAN": 139.4, "PBEsol": 138.5, "LDA": 140.8}, "steepest_slope_as_a_field_there_and_back_MV_per_cm": {"r²SCAN+rVV10": [34.6, 34.6], "r²SCAN": [35.5, 35.4], "PBEsol": [31.1, 31.1], "LDA": [31.8, 31.8]}, "reversed_state's_energy_meV_per_formula_unit": {"r²SCAN+rVV10": -0.1, "r²SCAN": -0.1, "PBEsol": -0.1, "LDA": -0.1}, "r²SCAN+rVV10": {"anions'_mean_travel_against_the_cations_A": 1.174, "effective_charge_of_an_anion_over_that_travel_e": -2.97, "images": {"charge_switched_uC_per_cm2": [0.0, 7.7, 18.7, 35.0, 59.6, 94.3, 139.7, 185.2, 219.9, 244.5, 260.6, 271.6, 279.3], "energy_meV_per_formula_unit": [0.0, 18.1, 64.3, 132.0, 210.3, 270.1, 289.2, 269.8, 209.8, 131.4, 63.9, 17.8, -0.1], "largest_force_left_eV_per_A": 0.07}}, "top": {"r²SCAN+rVV10": {"a_A": 3.232, "c_A": 4.217, "c_over_a": 1.305, "mean_u": 0.5, "least_and_most_buckling_of_a_column_A": [0.0, 0.0], "volume_per_cation_site_A3": 19.08, "by_element": {"Al": {"coordination": 4.4, "bond_A": 1.923, "bader_charge_e": 2.52}, "B": {"coordination": 3.1, "bond_A": 1.58, "bader_charge_e": 2.22}, "N": {"coordination": 3.9, "bond_A": 1.864, "bader_charge_e": -2.5}}}, "gap_eV": {"r²SCAN+rVV10": 3.48, "HSE06": 4.2}}}}, "lowest_free_path_found": {"search": "PET-MAD relaxed 10 paths, towards 1 reversed state. The one that was kept, by its r²SCAN+rVV10 top, began as the route by the layered hexagonal structure, taken by single columns. It has 22 high summits in PET-MAD, of which r²SCAN+rVV10 refined 1.", "barrier_meV_per_formula_unit": {"r²SCAN+rVV10": 88.1, "r²SCAN": 82.7, "PBEsol": 88.7, "LDA": 93.5, "HSE06": 84.0}, "r²SCAN+rVV10": {"barrier_eV_per_cell": 4.23, "barrier_over_the_lowest_uniform_one": 0.3, "columns_at_the_top": {"under a fifth of the way": 15, "on their way": 1, "over four fifths of the way": 8}}, "top": {"r²SCAN+rVV10": {"a_A": 3.087, "c_A": 4.992, "c_over_a": 1.617, "mean_u": 0.4641, "least_and_most_buckling_of_a_column_A": [-0.8, 0.83], "volume_per_cation_site_A3": 20.6, "by_element": {"Al": {"coordination": 3.9, "bond_A": 1.878, "bader_charge_e": 2.5}, "B": {"coordination": 3.4, "bond_A": 1.584, "bader_charge_e": 2.22}, "N": {"coordination": 3.6, "bond_A": 1.83, "bader_charge_e": -2.48}}}, "gap_eV": {"r²SCAN+rVV10": 4.11, "HSE06": 4.86}}}, "changes": {"from": "AlN with B on 8.33% of the cation sites, stress-free", "the barrier to uniform reversal by the layered hexagonal structure, in meV per formula unit": {"r²SCAN+rVV10": 17.9, "r²SCAN": 18.4, "PBEsol": 11.6, "LDA": 10.9, "HSE06": 15.9, "methods_agree_on_the_sign": "yes"}, "the barrier on the lowest free path found, in meV per formula unit": {"r²SCAN+rVV10": 3.1, "r²SCAN": 1.5, "PBEsol": 5.2, "LDA": 6.5, "HSE06": 2.1, "methods_agree_on_the_sign": "too close to tell"}, "the polarisation that reverses by the layered hexagonal structure, in μC/cm²": {"r²SCAN+rVV10": 0.7, "r²SCAN": 0.8, "PBEsol": 0.8, "LDA": 0.9, "methods_agree_on_the_sign": "yes"}}, "r²SCAN+rVV10_structure_at_the_top_by_the_layered_hexagonal_structure": {"cell_A": [[9.697, 0.0, 0.0], [0.0, 11.197, 0.0], [0.0, 0.0, 8.434]], "fractional_positions": {"Al": "0.9835 0.9941 0.9701; 0.1762 0.2461 0.9701; 0.0039 0.1641 0.2145; 0.1701 0.4151 0.2163; 0.0021 0.9983 0.4701; 0.1718 0.2463 0.4701; 0.0039 0.1640 0.7256; 0.1701 0.4151 0.7238; 0.0040 0.4997 0.9700; 0.9992 0.6676 0.2226; 0.1628 0.9095 0.1891; 0.0014 0.4988 0.4701; 0.1635 0.7529 0.4701; 0.9992 0.6676 0.7175; 0.1628 0.9095 0.7510; 0.3418 0.1639 0.2130; 0.5019 0.4096 0.2200; 0.3260 0.9971 0.4701; 0.5029 0.2483 0.4701; 0.3417 0.1639 0.7271; 0.5018 0.4096 0.7201; 0.3313 0.4983 0.9701; 0.4884 0.7581 0.9700; 0.3247 0.6699 0.2163; 0.4985 0.9226 0.2114; 0.3373 0.5012 0.4700; 0.4942 0.7520 0.4701; 0.3247 0.6699 0.7238; 0.4985 0.9227 0.7287; 0.8324 0.2460 0.9700; 0.6675 0.1655 0.2301; 0.8347 0.4159 0.2177; 0.6630 0.0008 0.4701; 0.8383 0.2500 0.4701; 0.6674 0.1655 0.7100; 0.8346 0.4159 0.7224; 0.6655 0.4919 0.9701; 0.8279 0.7565 0.9701; 0.6608 0.6672 0.2109; 0.8251 0.9202 0.2245; 0.6659 0.5013 0.4701; 0.8292 0.7496 0.4701; 0.6609 0.6672 0.7292; 0.8251 0.9202 0.7157", "B": "0.1459 0.7430 0.9700; 0.3859 0.0275 0.9701; 0.5118 0.2408 0.9700; 0.6600 0.0120 0.9700", "N": "0.9965 0.9977 0.2150; 0.1745 0.2466 0.2137; 0.0041 0.1667 0.4701; 0.1720 0.4146 0.4701; 0.9965 0.9977 0.7251; 0.1745 0.2466 0.7265; 0.0060 0.1627 0.9701; 0.1678 0.4123 0.9701; 0.0026 0.4988 0.2196; 0.1619 0.7493 0.2426; 0.9904 0.6642 0.4701; 0.1681 0.9214 0.4700; 0.0026 0.4988 0.7205; 0.1619 0.7493 0.6975; 0.0133 0.6686 0.9700; 0.1235 0.8745 0.9701; 0.3287 0.9992 0.1593; 0.5028 0.2466 0.2407; 0.3337 0.1572 0.4701; 0.4999 0.4185 0.4700; 0.3287 0.9992 0.7809; 0.5028 0.2466 0.6995; 0.3771 0.1707 0.9701; 0.5086 0.3824 0.9701; 0.3386 0.5009 0.2070; 0.4937 0.7554 0.2077; 0.3349 0.6644 0.4700; 0.4870 0.9177 0.4701; 0.3386 0.5009 0.7331; 0.4937 0.7553 0.7324; 0.3004 0.6810 0.9701; 0.5220 0.9482 0.9700; 0.6614 0.0016 0.2423; 0.8357 0.2481 0.2133; 0.6750 0.1694 0.4700; 0.8336 0.4162 0.4701; 0.6614 0.0016 0.6978; 0.8357 0.2481 0.7268; 0.6522 0.1585 0.9701; 0.8362 0.4158 0.9700; 0.6659 0.4993 0.2172; 0.8296 0.7518 0.2079; 0.6611 0.6698 0.4701; 0.8345 0.9141 0.4700; 0.6659 0.4993 0.7230; 0.8296 0.7518 0.7323; 0.6559 0.6637 0.9701; 0.7958 0.9383 0.9701"}}, "run_times": ["one route's r²SCAN+rVV10 relaxations and elastic bands in our DFT code, with starts and steps from PET-MAD (96 atoms): 1,234 s on 8 vCPUs (Intel Xeon).", "a search for paths with PET-MAD, and its r²SCAN+rVV10 saddles in our DFT code, 2 runs (96 atoms): 3,263 to 7,851 s each on 8 vCPUs (AMD EPYC).", "r²SCAN+rVV10 single points in our DFT code, with a search for lower electronic states and Bader charges (96 atoms): 416 s on 8 vCPUs (AMD EPYC).", "the phases, bands and saddle relaxed again in r²SCAN, in our DFT code, with steps from PET-MAD (96 atoms): 303 s on 8 vCPUs (AMD EPYC).", "r²SCAN single points in our DFT code, with a search for lower electronic states (96 atoms): 64 s on 8 vCPUs (AMD EPYC).", "the phases, bands and saddle relaxed again in PBEsol, in our DFT code, with steps from PET-MAD (96 atoms): 375 s on 8 vCPUs (Intel Xeon).", "PBEsol single points in our DFT code, with a search for lower electronic states (96 atoms): 679 s on 8 vCPUs (Intel Xeon).", "the phases, bands and saddle relaxed again in LDA, in our DFT code, with steps from PET-MAD (96 atoms): 302 s on 8 vCPUs (Intel Xeon).", "LDA single points in our DFT code, with a search for lower electronic states (96 atoms): 623 s on 8 vCPUs (Intel Xeon).", "HSE06 single points in our DFT code, with a search for lower electronic states (96 atoms): 808 s on 16 vCPUs (Intel Xeon).", "r²SCAN+rVV10 single points in our DFT code, with a search for lower electronic states and Berry phases (96 atoms): 126 s on 8 vCPUs (AMD EPYC).", "r²SCAN single points in our DFT code, with a search for lower electronic states and Berry phases (96 atoms): 465 s on 8 vCPUs (Intel Xeon).", "PBEsol single points in our DFT code, with a search for lower electronic states and Berry phases (96 atoms): 1,033 s on 8 vCPUs (Intel Xeon).", "LDA single points in our DFT code, with a search for lower electronic states and Berry phases (96 atoms): 918 s on 8 vCPUs (Intel Xeon)."]}